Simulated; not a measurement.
{"formula": "V2IrAl", "space_group": "F-43m", "property": "band gap", "method": {"name": "HSE06, without phonons or spin–orbit coupling", "program": "dft", "known_error": "In our tests HSE06 and r²SCAN disagreed on which magnets are half-metals, as on Co₂MnSi and Co₂FeSi, and we have no test of one spin's gap against measurement."}, "notes": ["HSE06 exaggerates a metal's splitting of the spins, and can make a half-metal of one that really has no such gap, or no moments.", "The remaining notes are on the crystal's structure and ground state.", "r²SCAN can give a metal moments that are too large, or that the real one lacks, and can choose the wrong order.", "r²SCAN's large moments on V made several metals' volumes over 5% too large in our tests."], "values": {"band_gap_eV": 0.0, "gap_of_one_spin_eV": 1.15}, "structure": {"cell": {"a": 6.044}, "sites": [["V", "4a", 0, 0, 0], ["V", "4c", 0.25, 0.25, 0.25], ["Ir", "4b", 0.5, 0.5, 0.5], ["Al", "4d", 0.75, 0.75, 0.75]], "relaxed_in": "r²SCAN", "starting_structure": "a calculated one from the Open Quantum Materials Database"}, "ground_state": {"method": "r²SCAN", "program": "dft", "energy_above_hull_meV_per_atom": 22, "band_gap_eV": 0.0, "band_gap_with_spin_orbit_eV": 0.0, "magnetic_order": "ferrimagnetic"}, "notes_on_the_results": {"notes": ["It is a half-metal in HSE06: the majority spin has a gap of 1.15 eV, with the Fermi level about 0.1 eV above the gap's lower edge.", "In r²SCAN it isn't a half-metal."]}, "run_times": {"this_property": ["HSE06 single point with band energies (4 atoms, 7×7×7 k-mesh, bands at 7 k-points, spin-polarised): 29 s on 16 vCPUs (Intel Xeon).", "HSE06 single point (4 atoms, 7×7×7 k-mesh, spin-polarised): 18 s on 16 vCPUs (Intel Xeon).", "Together these used 13 vCPU-minutes."]}}